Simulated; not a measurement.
{"formula": "C8H6Br2O2", "space_group": "P2_1/c", "property": "electric field gradients and quadrupole couplings", "method": {"name": "r²SCAN+rVV10", "program": "dft", "known_error": "In our tests on 74 crystals, 83 quadrupole couplings of various elements lay typically 10% from the measured ones, and within 25% four times in five, though small ones can be far off."}, "notes": ["The gradients are for atoms at rest. Vzz is the tensor's principal value of largest size. A coupling is the size of eQVzz/h, for the isotope's tabulated quadrupole moment Q (Stone, IAEA, INDC(NDS)-0833, 2021). A site's number counts its element's sites in the structure's order.", "Our tests had no ²H. Where water or a CH₃, NH₃ or NH₄ group turns, a measured coupling is an average, and can be far smaller.", "The remaining notes are on the crystal's structure and ground state.", "In a crystal of molecules, the gap in r²SCAN+rVV10 was typically 35 to 45% narrower than by G₀W₀ in our tests."], "caution": "Some of these results are doubtful; see the notes after them.", "structure": {"cell": {"a": 4.836, "b": 25.358, "c": 8.155, "beta": 121.15}, "sites": [["C", "4e", 0.0233, 0.0799, 0.4422], ["C", "4e", 0.0447, 0.6553, 0.2538], ["C", "4e", 0.0759, 0.6318, 0.1108], ["C", "4e", 0.0811, 0.1281, 0.151], ["C", "4e", 0.0987, 0.1555, 0.9945], ["C", "4e", 0.1475, 0.052, 0.3486], ["C", "4e", 0.1761, 0.075, 0.2018], ["C", "4e", 0.309, 0.0422, 0.1083], ["H", "4e", 0.006, 0.0618, 0.5569], ["H", "4e", 0.1183, 0.6959, 0.2923], ["H", "4e", 0.1751, 0.6542, 0.0399], ["H", "4e", 0.2261, 0.0117, 0.3886], ["H", "4e", 0.2688, 0.1386, 0.9613], ["H", "4e", 0.4968, 0.5249, 0.6164], ["O", "4e", 0.3324, 0.0573, 0.9721], ["O", "4e", 0.3999, 0.5052, 0.6828], ["Br", "4e", 0.2159, 0.2298, 0.0487], ["Br", "4e", 0.3254, 0.6473, 0.744]], "relaxed_in": "r²SCAN+rVV10", "starting_structure": "a measured one from the Crystallography Open Database"}, "values": {"sites": {"C1": {"Vzz_1e21_V_per_m2": 3.15, "asymmetry": 0.09}, "C2": {"Vzz_1e21_V_per_m2": 3.22, "asymmetry": 0.19}, "C3": {"Vzz_1e21_V_per_m2": 3.68, "asymmetry": 0.01}, "C4": {"Vzz_1e21_V_per_m2": 2.4, "asymmetry": 0.76}, "C5": {"Vzz_1e21_V_per_m2": -4.52, "asymmetry": 0.67}, "C6": {"Vzz_1e21_V_per_m2": 3.35, "asymmetry": 0.2}, "C7": {"Vzz_1e21_V_per_m2": 1.7, "asymmetry": 0.82}, "C8": {"Vzz_1e21_V_per_m2": 3.63, "asymmetry": 0.8}, "H1": {"Vzz_1e21_V_per_m2": 2.87, "asymmetry": 0.05, "isotope": "2H", "quadrupole_coupling_size_MHz": 0.199, "highest_NQR_line_MHz": 0.151}, "H2": {"Vzz_1e21_V_per_m2": 2.81, "asymmetry": 0.07, "isotope": "2H", "quadrupole_coupling_size_MHz": 0.194, "highest_NQR_line_MHz": 0.149}, "H3": {"Vzz_1e21_V_per_m2": 2.81, "asymmetry": 0.04, "isotope": "2H", "quadrupole_coupling_size_MHz": 0.194, "highest_NQR_line_MHz": 0.148}, "H4": {"Vzz_1e21_V_per_m2": 2.88, "asymmetry": 0.05, "isotope": "2H", "quadrupole_coupling_size_MHz": 0.199, "highest_NQR_line_MHz": 0.152}, "H5": {"Vzz_1e21_V_per_m2": 2.71, "asymmetry": 0.02, "isotope": "2H", "quadrupole_coupling_size_MHz": 0.187, "highest_NQR_line_MHz": 0.141}, "H6": {"Vzz_1e21_V_per_m2": 2.31, "asymmetry": 0.15, "isotope": "2H", "quadrupole_coupling_size_MHz": 0.16, "highest_NQR_line_MHz": 0.126}, "O1": {"Vzz_1e21_V_per_m2": -13.2, "asymmetry": 0.39, "isotope": "17O", "quadrupole_coupling_size_MHz": 8.19, "highest_NQR_line_MHz": 2.39}, "O2": {"Vzz_1e21_V_per_m2": 12.6, "asymmetry": 0.14, "isotope": "17O", "quadrupole_coupling_size_MHz": 7.8, "highest_NQR_line_MHz": 2.33}, "Br1": {"Vzz_1e21_V_per_m2": 79.1, "asymmetry": 0.06, "Vzz_axis": "towards a neighbouring C", "isotope": "79Br", "quadrupole_coupling_size_MHz": 591, "highest_NQR_line_MHz": 296}, "Br2": {"Vzz_1e21_V_per_m2": 76.2, "asymmetry": 0.02, "Vzz_axis": "towards a neighbouring C", "isotope": "79Br", "quadrupole_coupling_size_MHz": 569, "highest_NQR_line_MHz": 284}}}, "ground_state": {"method": "r²SCAN+rVV10", "program": "dft", "energy_above_hull_meV_per_atom": 226, "magnetic_order": "none"}, "notes_on_the_results": {"notes": ["By Löwdin's projections, Br1's p orbital along the axis of Vzz holds 1.18 electrons, and the two across it 1.95 each on average; Br2's p orbital along the axis of Vzz holds 1.19 electrons, and the two across it 1.95 each on average. These counts move charge from anions to cations, so they compare only between sites with like neighbours, and to about 0.03 electron. In our tests such counts followed large changes of a gradient, but not always those of about 10%.", "Where the asymmetry is near 1, Vzz's sign and axis say little.", "The remaining notes are on the crystal's structure and ground state.", "Its volume ends 6% smaller than in the measured structure from which it began. The calculation leaves out thermal and zero-point expansion."]}, "run_times": {"this_property": ["r²SCAN+rVV10 single point with electric field gradients (72 atoms, 48 k-points): 45 s on 16 vCPUs (Intel Xeon).", "r²SCAN+rVV10 single point (72 atoms, 48 k-points): 76 s on 16 vCPUs (Intel Xeon).", "Together these used 32 vCPU-minutes."]}}